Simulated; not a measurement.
{"formula": "MgCd3O4", "space_group": "Pmmm", "property": "point defect", "of": {"defect": "F on O's site", "site": ["O", "1e", 0, 0.5, 0]}, "method": {"name": "r²SCAN supercell at one k-point, searched from several starting structures in PBEsol, corrected for its size, and set against HSE06's band edges", "program": "VASP 6.6.1, with our DFT code for the band edges and the permittivity, and pydefect 0.10.1 for the correction"}, "notes": ["Only the nearest neighbours are listed, so longer bonds may be left out.", "The remaining notes are on the crystal's structure and ground state.", "The gap of an oxide of Zn, Cd, In or tetravalent Sn in r²SCAN is often half the real one."], "caution": "Some of these results are doubtful; see the notes after them.", "structure": {"cell": {"a": 3.233, "b": 4.614, "c": 6.56}, "sites": [["Mg", "1a", 0, 0, 0], ["Cd", "1c", 0, 0, 0.5], ["Cd", "2t", 0.5, 0.5, 0.2448], ["O", "1e", 0, 0.5, 0], ["O", "1g", 0, 0.5, 0.5], ["O", "2s", 0.5, 0, 0.2247]], "relaxed_in": "r²SCAN", "starting_structure": "a calculated one from the Open Quantum Materials Database"}, "values": {"host_band_gap_eV": 1.29, "stable_charges": [1, 0], "further_charges_may_be_stable": true, "transition_levels": [{"charges": "+1/0", "above_valence_band_eV": 1.28, "below_conduction_band_eV": 0.0, "kind": "shallow donor"}], "formation_energy_with_fermi_level_at_valence_band_top_eV": {"+1": -1.56, "0": -0.28}, "formation_energy_with_fermi_level_in_mid_gap_eV": -0.92, "growth_for_these_energies": {"favours_the_defect": "most", "chemical_potentials_from_elements_at_0_K_eV": {"F": -4.04, "O": -2.51}, "in_equilibrium_with": ["the phases into which the crystal would decompose, in its place", "elemental Cd", "solid CdO from the Materials Project", "solid MgO from the Materials Project", "solid MgF₂ from the Materials Project"]}}, "ground_state": {"method": "r²SCAN", "program": "our DFT code", "energy_above_hull_meV_per_atom": 66, "magnetic_order": "none"}, "notes_on_the_results": {"notes": ["Its formation energy is below zero at every Fermi level, so either the crystal takes up this defect in bulk, or a competing phase that would limit it isn't listed.", "Charges from +1 to −1 were calculated, in a supercell of 80 atoms whose images lie 10.3 Å apart. There, at one mean-value k-point, away from Γ, VASP relaxed 13 defect structures with PBEsol, and then, with r²SCAN, the best at each charge that the defect held. A relaxation stops, often at its first step in the second functional, once it is predicted to gain under 4 meV more in the first or 8 meV in the second, and that gain is counted. One that runs out of steps may have up to 50 meV left. The size correction (after Kumagai and Oba) uses a static permittivity of 17 to 71 by axis. Of three sites it is on the one that is lowest at a charge of +1, by 0.06 and 0.36 eV in PBEsol. Its other charges were started only there, and on another site its levels may differ.", "Aligned by the mean electrostatic potential, HSE06's valence-band top lies 0.72 eV below r²SCAN's, and its conduction-band bottom 0.12 eV above r²SCAN's, whose gap is 0.44 eV with the supercell's settings. Unless it is said below, a deep level stays put while those edges move, so its depth changes by that edge's shift.", "The level (+1/0) is shallow: no deeper state of its electron was found by a search that began in PBEsol, and a hydrogen-like model with a calculated band mass of 0.19 free-electron masses binds it by under 0.01 eV.", "At a charge of +1, it has 1 Mg at 2.13 Å and 4 Cd at 2.37 Å, where O had 4 Cd at 2.28 Å and 2 Mg at 2.31 Å (of which 1 Mg is now 2.85 Å away), and lies 0.3 Å off the site.", "These energies put the crystal 66 meV per atom above its competing phases of other formulas, so it is taken as level with them, which narrows the chemical potentials' range or fixes them.", "At a charge of −1 the extra electrons spread widely from each of the search's usual starting structures that settled in PBEsol, whose conduction band lies too low. So four distorted starting structures were relaxed again at a k-point where that band lies 1.06 eV higher. None gave a settled structure with those electrons localised in the gap. A DX centre isn't ruled out.", "F₂ and O₂ are taken as no richer than at 1000 K and 1 bar, and all else is at 0 K. No growth is in equilibrium with so unstable a crystal. Its own atoms' chemical potentials are on average 0.07 eV higher than those that are used, and one element's may be many times that, which would shift the formation energies, but not the levels.", "Another form of this crystal is 5 meV per atom lower, so this one may be unstable to a distortion that this supercell can't hold."], "on_the_method": {"known_error": "Twenty donors' levels were 0.15 eV from measured ones on average, but the seven deeper than 0.1 eV were 0.4 off and the worst 1.4; formation energies were 0.5 eV off for Schottky and Frenkel pairs, nearly all in halides, and a like calculation of neutral oxygen vacancies was 0.8 eV off."}}, "run_times": {"this_property": ["Our DFT code, r²SCAN single point (8 atoms, 96 k-points): 7 s on 4 vCPUs (Intel Xeon).", "Our DFT code, HSE06 single point with band energies (8 atoms, 144 k-points, bands at 3 k-points): 56 s on 16 vCPUs (Intel Xeon).", "Our DFT code, r²SCAN single point with band energies (8 atoms, 250 k-points, bands at 4 k-points): 12 s on 4 vCPUs (Intel Xeon).", "Our DFT code, r²SCAN DFPT Γ-point phonons, permittivity and Born charges with their ground state (8 atoms, 360 k-points, further k-points of its own for the field's response): 77 s on 16 vCPUs (Intel Xeon).", "Our DFT code, r²SCAN DFPT Γ-point phonons with their ground state (8 atoms, 1,540 k-points): 74 s on 16 vCPUs (Intel Xeon).", "pydefect, finite-size charge corrections, 11 runs: 2 to 3 s each on 4 vCPUs, summing to 26 s.", "Its runs, timed or not, include those on the perfect crystal, and any on an element, but not those behind its hull of competing phases."]}}